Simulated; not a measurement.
{"material": "amorphous Ga₂Si₂O₇ on monolayer WSe₂", "family": "amorphous insulators on monolayer channels", "design": {"channel": "WSe2", "host": "Ga", "guest": "Si", "share": 0.5, "nitrogen": 0}, "what": "one periodic stack of amorphous Ga₂Si₂O₇ and monolayer WSe₂, with two interfaces", "formula": "Ga26W12H8O95Se24Si26", "method": "A stack is periodic, with one perfect trigonal prismatic sheet of 12 formula units between the two faces of a film of the insulator. The film was melted and quenched alone by the learned potential PET-MAD, with every mass set to 25 u, and four hydrogens on each face, which extra anions balance (two H₂O in an oxide). Restraints kept it within 21 Å, the anions apart, and each hydrogen on an anion near its face. That potential, with D3's dispersion, laid the sheet on the film and set the stack's height. Then r²SCAN+rVV10 relaxed its atoms for up to about eight steps at Γ, and r²SCAN at one other k-point lined up the sheet and the film's middle by the potentials at their atoms. The insulator's edges are medians over 6 cells of the glass alone, which PET-MAD quenched and r²SCAN relaxed. They are from PBE0 with 1/ε∞ of exact exchange, in one snapshot of PET-MAD's zero-point and 300 K vibrations. The sheet is cut from the 2H crystal, as r²SCAN+rVV10 relaxes that. Its edges are the free sheet's in HSE06, each moved as spin–orbit coupling moves r²SCAN's. The code is our DFT code, but for the crystal, the spin–orbit shifts and the glass's ε∞, which are VASP's.", "check_against_measurements": {"summary": "This method failed its check, against 20 barriers for holes by photoemission on MoS₂ and WS₂ of one or more layers. A change of insulator was 1.31 eV off (root mean square), where 0.5 was allowed and predicting no change gives 1.28. The values were 1.0 eV off, and the worst, one each of TiO₂ and ZnO, 2.5 eV. Three changes of channel on silica were 0.95 eV off, against 0.57. Six conduction edges by internal photoemission were from 0.4 eV too low to 1.4 eV too high. These figures are from before hydrogen was tethered to the anions in the melt. The channel's gap, which the barrier for electrons subtracts, is unchecked, as are the density, the permittivity and the bonds.", "properties": {}}, "caveats": ["The barriers rest on the dipoles of the film's faces, which the potential and the assumed amount of hydrogen set, and the standard errors leave that out. The potential feels no long-range field, and nothing keeps a film unpolarised. So a stack's barriers are for the film's middle, between faces whose own can differ by 2 eV. An insulator that is grown on a sheet may meet it quite differently, and its screening of the sheet's gap isn't included.", "A stack has a gap if r²SCAN gives it over 0.3 eV at its one k-point. The others are averaged in, and the mean is unsound if they are the majority.", "By our own rule, a cell is partly crystallised if its cations' strongest Bragg peak is over half a perfect crystal's. Glassy ones have 0.15 to 0.4 of it, and some lie between.", "The hybrid's gaps of these glasses can miss those of real films by about 2 eV either way. Silica's is 9.9 eV against a measured 8.9 (Afanas'ev and Stesmans, 2000).", "The quick quench leaves defects in some films, such as molecules of water, or silicon with under four anions."], "against_photoemission": "This very pair wasn't compared. In the check's SiO₂ on multilayer WSe₂, the insulator's conduction edge over the channel's valence edge is 0.41 eV below one group's measured value. This design may miss by another amount.", "this_stack": {"electron_barrier_ev": -0.161, "hole_barrier_ev": 5.236, "r2scan_gap_at_one_k_point_ev": 1.323}, "mean_of_all_stacks": {"electron_barrier_ev": 0.275, "hole_barrier_ev": 4.8, "percent_with_a_gap": 100.0}, "partly_crystallised": false, "strongest_bragg_peak_of_the_cations": 0.207, "closest_pair_across_without_hydrogen": {"atoms": "Se–O", "angstrom": 2.9}, "hydrogens_on_no_anion": 0, "oxygens_with_two_or_more_hydrogens": 0, "silicons_with_under_four_anions": 0, "quench_ps": 14.4, "structure_from_learned_potential": {"lattice_angstrom": [[11.424, 0.0, 0.0], [-5.712, 9.894, 0.0], [0.0, 0.0, 26.994]], "sites_fractional": [["W", 0.1544, 0.6591, 0.0476], ["Se", 0.819, 0.3247, 0.9865], ["Se", 0.8195, 0.3262, 0.1093], ["W", 0.3183, 0.9906, 0.0485], ["Se", 0.9874, 0.6592, 0.9859], ["Se", 0.9878, 0.6606, 0.1082], ["W", 0.153, 0.1589, 0.0477], ["Se", 0.8198, 0.8261, 0.9857], ["Se", 0.8197, 0.8248, 0.1089], ["W", 0.3194, 0.4922, 0.0476], ["Se", 0.9862, 0.159, 0.9864], ["Se", 0.9864, 0.1587, 0.1095], ["W", 0.486, 0.825, 0.0479], ["Se", 0.1529, 0.4918, 0.9859], ["Se", 0.153, 0.4922, 0.1094], ["W", 0.4855, 0.3253, 0.0474], ["Se", 0.154, 0.9927, 0.9859], ["Se", 0.1519, 0.9921, 0.1095], ["W", 0.6524, 0.6589, 0.0471], ["Se", 0.3195, 0.3253, 0.9857], ["Se", 0.3196, 0.3257, 0.1093], ["W", 0.8196, 0.992, 0.0478], ["Se", 0.486, 0.659, 0.9856], ["Se", 0.4863, 0.6583, 0.1093], ["W", 0.6523, 0.1576, 0.0482], ["Se", 0.3202, 0.8258, 0.9861], ["Se", 0.3195, 0.8247, 0.1099], ["W", 0.8197, 0.4928, 0.0475], ["Se", 0.4843, 0.1558, 0.9875], ["Se", 0.4859, 0.1592, 0.1097], ["W", 0.987, 0.8267, 0.0472], ["Se", 0.6528, 0.4918, 0.9857], ["Se", 0.6521, 0.4923, 0.1084], ["W", 0.9867, 0.3255, 0.0479], ["Se", 0.6528, 0.9917, 0.9863], ["Se", 0.6528, 0.9916, 0.1097], ["O", 0.7322, 0.0401, 0.5478], ["Si", 0.1765, 0.5408, 0.3785], ["O", 0.4436, 0.6445, 0.7335], ["O", 0.4959, 0.0703, 0.7172], ["Si", 0.7563, 0.0522, 0.6069], ["Ga", 0.6079, 0.0048, 0.5025], ["O", 0.1223, 0.5602, 0.326], ["O", 0.665, 0.2884, 0.6709], ["O", 0.2473, 0.0054, 0.5559], ["Si", 0.8248, 0.04, 0.3245], ["Ga", 0.531, 0.6815, 0.4765], ["O", 0.3681, 0.4687, 0.541], ["Ga", 0.1714, 0.3475, 0.7679], ["O", 0.398, 0.7096, 0.8249], ["O", 0.2854, 0.8155, 0.687], ["Si", 0.9643, 0.8659, 0.4542], ["O", 0.2817, 0.2305, 0.5899], ["Ga", 0.9861, 0.9031, 0.2765], ["O", 0.4124, 0.8073, 0.2695], ["O", 0.3714, 0.705, 0.5837], ["Ga", 0.2701, 0.3192, 0.6468], ["Si", 0.0929, 0.5422, 0.2675], ["O", 0.9174, 0.6135, 0.5649], ["O", 0.8689, 0.6879, 0.875], ["Ga", 0.7052, 0.5778, 0.3145], ["O", 0.7168, 0.7495, 0.702], ["O", 0.8314, 0.7321, 0.4377], ["O", 0.3201, 0.0813, 0.8363], ["Si", 0.701, 0.0924, 0.7822], ["O", 0.9915, 0.5756, 0.8236], ["Si", 0.4802, 0.6192, 0.3648], ["Ga", 0.536, 0.5836, 0.6974], ["O", 0.9029, 0.189, 0.6149], ["Si", 0.2914, 0.0414, 0.3197], ["O", 0.832, 0.3448, 0.3951], ["O", 0.0545, 0.7287, 0.6467], ["O", 0.5918, 0.6505, 0.8082], ["Si", 0.3384, 0.1206, 0.5945], ["O", 0.0632, 0.2425, 0.5348], ["Si", 0.708, 0.3704, 0.3974], ["Ga", 0.921, 0.6866, 0.2218], ["O", 0.8521, 0.6692, 0.7764], ["O", 0.0514, 0.4057, 0.7705], ["O", 0.1628, 0.3758, 0.6126], ["O", 0.8213, 0.522, 0.1965], ["O", 0.4588, 0.3288, 0.5086], ["O", 0.317, 0.874, 0.7912], ["O", 0.2962, 0.1457, 0.3616], ["Si", 0.4413, 0.8664, 0.819], ["O", 0.1947, 0.7261, 0.5199], ["Ga", 0.2544, 0.9167, 0.5033], ["Ga", 0.7336, 0.4553, 0.713], ["Ga", 0.992, 0.1234, 0.4798], ["Si", 0.8971, 0.4759, 0.5401], ["O", 0.9925, 0.8628, 0.2111], ["Si", 0.9848, 0.4997, 0.7708], ["O", 0.9682, 0.968, 0.687], ["O", 0.326, 0.0332, 0.4477], ["O", 0.6672, 0.2106, 0.2545], ["Si", 0.2308, 0.9485, 0.8035], ["O", 0.6424, 0.188, 0.8069], ["Ga", 0.2889, 0.5673, 0.6261], ["Si", 0.0218, 0.305, 0.5823], ["O", 0.9529, 0.409, 0.256], ["O", 0.2052, 0.997, 0.7472], ["Si", 0.9098, 0.6621, 0.6209], ["O", 0.2175, 0.549, 0.2369], ["O", 0.8878, 0.1716, 0.4445], ["Ga", 0.6502, 0.3623, 0.612], ["Si", 0.5098, 0.4687, 0.5413], ["O", 0.1995, 0.2581, 0.708], ["Si", 0.9241, 0.272, 0.3975], ["O", 0.6641, 0.3954, 0.4529], ["O", 0.0766, 0.6775, 0.2522], ["Ga", 0.323, 0.9826, 0.6987], ["O", 0.1824, 0.6569, 0.4138], ["O", 0.3194, 0.5434, 0.3684], ["O", 0.1843, 0.1993, 0.4664], ["Ga", 0.2522, 0.289, 0.5261], ["O", 0.522, 0.7818, 0.3682], ["O", 0.6834, 0.0112, 0.2973], ["O", 0.5004, 0.1935, 0.5797], ["Si", 0.6434, 0.9069, 0.4018], ["O", 0.5949, 0.0141, 0.3911], ["O", 0.3073, 0.0878, 0.6519], ["Ga", 0.7451, 0.7457, 0.773], ["O", 0.7594, 0.9251, 0.6304], ["Ga", 0.4773, 0.0773, 0.4081], ["Si", 0.1408, 0.6837, 0.6825], ["O", 0.0698, 0.1571, 0.7854], ["Si", 0.9277, 0.058, 0.8168], ["O", 0.7807, 0.9415, 0.3746], ["Ga", 0.4894, 0.125, 0.8567], ["O", 0.902, 0.1937, 0.3455], ["O", 0.4002, 0.5025, 0.649], ["O", 0.4757, 0.9599, 0.8684], ["O", 0.5734, 0.281, 0.8905], ["Si", 0.9492, 0.6928, 0.8238], ["O", 0.3872, 0.9796, 0.3458], ["O", 0.1457, 0.9233, 0.3029], ["O", 0.4284, 0.9053, 0.5198], ["O", 0.0385, 0.9688, 0.4086], ["O", 0.8319, 0.1249, 0.8152], ["O", 0.0552, 0.6275, 0.7332], ["O", 0.0839, 0.8446, 0.8263], ["O", 0.388, 0.1372, 0.2755], ["Ga", 0.5547, 0.2454, 0.2975], ["O", 0.0793, 0.3923, 0.4018], ["O", 0.7441, 0.1379, 0.7252], ["O", 0.0745, 0.8177, 0.4724], ["O", 0.5819, 0.9378, 0.7865], ["O", 0.1555, 0.5619, 0.6612], ["O", 0.6176, 0.6001, 0.5065], ["O", 0.59, 0.139, 0.471], ["O", 0.5814, 0.4616, 0.7167], ["O", 0.8223, 0.4101, 0.7573], ["O", 0.7379, 0.3587, 0.5507], ["O", 0.5436, 0.6, 0.4176], ["O", 0.8562, 0.7678, 0.621], ["Ga", 0.7927, 0.3935, 0.2407], ["O", 0.3247, 0.454, 0.8007], ["Si", 0.8304, 0.8572, 0.6617], ["O", 0.6395, 0.0673, 0.6351], ["O", 0.6698, 0.4212, 0.282], ["O", 0.3718, 0.6659, 0.4855], ["Ga", 0.579, 0.2645, 0.5107], ["O", 0.9632, 0.0486, 0.8744], ["Ga", 0.2125, 0.0952, 0.4202], ["Ga", 0.5044, 0.918, 0.3204], ["Si", 0.3422, 0.7401, 0.5301], ["O", 0.8032, 0.5222, 0.6488], ["Ga", 0.0998, 0.0754, 0.7285], ["Ga", 0.688, 0.5695, 0.4414], ["O", 0.5782, 0.2429, 0.3692], ["O", 0.9884, 0.4203, 0.5655], ["O", 0.855, 0.7109, 0.2862], ["Ga", 0.0797, 0.6555, 0.464], ["O", 0.5516, 0.5883, 0.3206], ["O", 0.9305, 0.5037, 0.4822], ["O", 0.7311, 0.5148, 0.3758], ["O", 0.9219, 0.0129, 0.2907], ["Si", 0.4386, 0.6123, 0.7924], ["O", 0.8632, 0.9199, 0.7873], ["O", 0.6311, 0.8728, 0.4609], ["O", 0.5819, 0.4694, 0.5918], ["Si", 0.6323, 0.1364, 0.6867], ["O", 0.9372, 0.9505, 0.4965], ["H", 0.1265, 0.7603, 0.272], ["H", 0.4777, 0.8309, 0.2431], ["H", 0.3008, 0.6307, 0.2461], ["H", 0.6958, 0.1458, 0.2658], ["H", 0.7723, 0.6307, 0.8731], ["H", 0.699, 0.2832, 0.7957], ["H", 0.9991, 0.9894, 0.8804], ["H", 0.6675, 0.3082, 0.8941]]}, "structure_after_r2scan": {"lattice_angstrom": [[11.424, 0.0, 0.0], [-5.712, 9.894, 0.0], [0.0, 0.0, 26.994]], "sites_fractional": [["W", 0.1171, 0.6563, 0.046], ["Se", 0.782, 0.3225, 0.9846], ["Se", 0.7816, 0.3226, 0.108], ["W", 0.2808, 0.9881, 0.0465], ["Se", 0.9498, 0.6565, 0.9844], ["Se", 0.9506, 0.659, 0.1064], ["W", 0.116, 0.1567, 0.0457], ["Se", 0.7818, 0.8234, 0.9837], ["Se", 0.7826, 0.8227, 0.1079], ["W", 0.2818, 0.4892, 0.046], ["Se", 0.9485, 0.1568, 0.9844], ["Se", 0.9495, 0.1564, 0.108], ["W", 0.4491, 0.8232, 0.0462], ["Se", 0.1155, 0.4892, 0.984], ["Se", 0.1156, 0.4895, 0.1082], ["W", 0.4487, 0.3229, 0.0458], ["Se", 0.1162, 0.9901, 0.9837], ["Se", 0.115, 0.9904, 0.1078], ["W", 0.6159, 0.6561, 0.0459], ["Se", 0.2825, 0.3233, 0.9837], ["Se", 0.2823, 0.3228, 0.1078], ["W", 0.7821, 0.9895, 0.0462], ["Se", 0.4488, 0.6564, 0.9842], ["Se", 0.449, 0.6559, 0.1078], ["W", 0.615, 0.1552, 0.0463], ["Se", 0.2826, 0.8228, 0.9841], ["Se", 0.2824, 0.8225, 0.1084], ["W", 0.7817, 0.4895, 0.0461], ["Se", 0.4465, 0.1533, 0.985], ["Se", 0.4481, 0.1559, 0.1081], ["W", 0.9493, 0.8249, 0.0455], ["Se", 0.6156, 0.4896, 0.9839], ["Se", 0.6152, 0.4893, 0.1078], ["W", 0.9491, 0.3231, 0.0463], ["Se", 0.6158, 0.9895, 0.9843], ["Se", 0.6157, 0.9893, 0.1083], ["O", 0.7406, 0.0453, 0.5482], ["Si", 0.183, 0.541, 0.3782], ["O", 0.4508, 0.6431, 0.7342], ["O", 0.5082, 0.079, 0.7182], ["Si", 0.762, 0.0565, 0.6074], ["Ga", 0.6187, 0.0105, 0.502], ["O", 0.1331, 0.5638, 0.3255], ["O", 0.6822, 0.2966, 0.6724], ["O", 0.2611, 0.0157, 0.5545], ["Si", 0.8295, 0.035, 0.3264], ["Ga", 0.539, 0.6832, 0.4782], ["O", 0.3754, 0.4713, 0.5427], ["Ga", 0.1868, 0.3419, 0.7699], ["O", 0.4093, 0.7074, 0.8255], ["O", 0.3023, 0.8186, 0.6851], ["Si", 0.974, 0.8698, 0.4557], ["O", 0.2929, 0.2351, 0.5916], ["Ga", 0.9934, 0.8988, 0.2779], ["O", 0.4032, 0.8002, 0.2715], ["O", 0.3885, 0.7088, 0.5823], ["Ga", 0.2792, 0.3219, 0.6482], ["Si", 0.0986, 0.538, 0.2672], ["O", 0.9427, 0.6228, 0.5699], ["O", 0.8641, 0.6826, 0.8657], ["Ga", 0.7135, 0.5785, 0.3148], ["O", 0.7262, 0.7542, 0.7013], ["O", 0.8414, 0.7351, 0.4399], ["O", 0.3208, 0.0697, 0.8366], ["Si", 0.7106, 0.0878, 0.7817], ["O", 0.9979, 0.5681, 0.8214], ["Si", 0.4879, 0.622, 0.3661], ["Ga", 0.5451, 0.5864, 0.6973], ["O", 0.9088, 0.1925, 0.6158], ["Si", 0.2993, 0.0382, 0.3213], ["O", 0.8388, 0.346, 0.3971], ["O", 0.0621, 0.7476, 0.6547], ["O", 0.6049, 0.6498, 0.8068], ["Si", 0.3501, 0.1254, 0.5953], ["O", 0.0744, 0.2419, 0.5371], ["Si", 0.7156, 0.3733, 0.3992], ["Ga", 0.9293, 0.6865, 0.2194], ["O", 0.8557, 0.6544, 0.7684], ["O", 0.0669, 0.3998, 0.7708], ["O", 0.168, 0.3757, 0.6155], ["O", 0.8201, 0.5208, 0.1973], ["O", 0.4677, 0.3328, 0.511], ["O", 0.3254, 0.8687, 0.7896], ["O", 0.3063, 0.1458, 0.3625], ["Si", 0.4503, 0.8636, 0.8185], ["O", 0.2051, 0.7293, 0.5204], ["Ga", 0.2666, 0.9208, 0.5038], ["Ga", 0.7581, 0.4808, 0.7189], ["Ga", 0.0027, 0.1269, 0.4813], ["Si", 0.91, 0.4838, 0.5424], ["O", 0.0045, 0.8637, 0.2126], ["Si", 0.0005, 0.4938, 0.7693], ["O", 0.9766, 0.9749, 0.6859], ["O", 0.3362, 0.036, 0.4482], ["O", 0.6721, 0.2098, 0.2551], ["Si", 0.2364, 0.9402, 0.8021], ["O", 0.6537, 0.182, 0.8081], ["Ga", 0.2967, 0.5696, 0.6242], ["Si", 0.03, 0.3057, 0.5834], ["O", 0.9537, 0.4082, 0.2589], ["O", 0.2141, 0.9927, 0.7461], ["Si", 0.9239, 0.6732, 0.624], ["O", 0.2149, 0.5275, 0.2371], ["O", 0.8976, 0.175, 0.4466], ["Ga", 0.6635, 0.3742, 0.6167], ["Si", 0.5184, 0.4731, 0.5436], ["O", 0.2127, 0.2566, 0.7092], ["Si", 0.9296, 0.2717, 0.3985], ["O", 0.6712, 0.3987, 0.4545], ["O", 0.0876, 0.6735, 0.2484], ["Ga", 0.3372, 0.9846, 0.699], ["O", 0.1872, 0.6555, 0.4143], ["O", 0.327, 0.5445, 0.3695], ["O", 0.1953, 0.2031, 0.4672], ["Ga", 0.264, 0.29, 0.5271], ["O", 0.5258, 0.7845, 0.3696], ["O", 0.6871, 0.0048, 0.2996], ["O", 0.5127, 0.2012, 0.5819], ["Si", 0.6492, 0.9078, 0.4036], ["O", 0.6077, 0.0203, 0.3961], ["O", 0.3153, 0.0859, 0.652], ["Ga", 0.7568, 0.7453, 0.7716], ["O", 0.7645, 0.9283, 0.6302], ["Ga", 0.4882, 0.0812, 0.4095], ["Si", 0.1538, 0.6915, 0.6811], ["O", 0.0838, 0.1523, 0.7864], ["Si", 0.9405, 0.0512, 0.8172], ["O", 0.7853, 0.9376, 0.3768], ["Ga", 0.4921, 0.1201, 0.8579], ["O", 0.9033, 0.1889, 0.3474], ["O", 0.4058, 0.5061, 0.65], ["O", 0.4824, 0.9569, 0.8674], ["O", 0.5744, 0.2836, 0.8854], ["Si", 0.9527, 0.6821, 0.8186], ["O", 0.398, 0.9793, 0.348], ["O", 0.1529, 0.9209, 0.3055], ["O", 0.4384, 0.9081, 0.5188], ["O", 0.0468, 0.9733, 0.41], ["O", 0.8415, 0.1135, 0.8131], ["O", 0.0807, 0.6239, 0.7329], ["O", 0.0859, 0.8328, 0.8209], ["O", 0.3957, 0.1312, 0.2766], ["Ga", 0.5607, 0.2436, 0.2987], ["O", 0.0854, 0.3915, 0.4007], ["O", 0.7533, 0.1352, 0.7247], ["O", 0.0862, 0.8233, 0.4731], ["O", 0.5899, 0.9334, 0.7853], ["O", 0.1557, 0.5761, 0.6485], ["O", 0.6256, 0.6026, 0.508], ["O", 0.5995, 0.1465, 0.4739], ["O", 0.5942, 0.4659, 0.7144], ["O", 0.8407, 0.4074, 0.7537], ["O", 0.7498, 0.3727, 0.5539], ["O", 0.5531, 0.6049, 0.4188], ["O", 0.8659, 0.7753, 0.6196], ["Ga", 0.7959, 0.3933, 0.2405], ["O", 0.3398, 0.4521, 0.802], ["Si", 0.8388, 0.8629, 0.6608], ["O", 0.6452, 0.071, 0.6355], ["O", 0.6744, 0.4193, 0.2841], ["O", 0.3784, 0.6665, 0.4844], ["Ga", 0.5911, 0.2713, 0.5143], ["O", 0.9714, 0.0447, 0.875], ["Ga", 0.2219, 0.0974, 0.4209], ["Ga", 0.508, 0.9132, 0.3195], ["Si", 0.3528, 0.7429, 0.5295], ["O", 0.8165, 0.5347, 0.652], ["Ga", 0.1096, 0.0719, 0.7285], ["Ga", 0.6973, 0.573, 0.4426], ["O", 0.5861, 0.2456, 0.371], ["O", 0.9987, 0.4191, 0.5626], ["O", 0.864, 0.7085, 0.2864], ["Ga", 0.0884, 0.6602, 0.4646], ["O", 0.5619, 0.5934, 0.3222], ["O", 0.9364, 0.5137, 0.4842], ["O", 0.7396, 0.5178, 0.3773], ["O", 0.9284, 0.0082, 0.2936], ["Si", 0.45, 0.6111, 0.793], ["O", 0.8857, 0.9142, 0.7866], ["O", 0.6393, 0.873, 0.4628], ["O", 0.5908, 0.4756, 0.5942], ["Si", 0.6447, 0.1441, 0.6874], ["O", 0.948, 0.9545, 0.4983], ["H", 0.1458, 0.7592, 0.2652], ["H", 0.4472, 0.8306, 0.2397], ["H", 0.3048, 0.6005, 0.2446], ["H", 0.7029, 0.1464, 0.2644], ["H", 0.7704, 0.6131, 0.868], ["H", 0.7087, 0.2777, 0.799], ["H", 0.015, 0.9946, 0.8846], ["H", 0.6622, 0.3063, 0.8981]]}, "definitions": "The barrier for holes is the channel's valence edge less the insulator's, and that for electrons is the insulator's conduction edge less the channel's. By our own rule, the glass's valence edge passes over one filled level for every 20 anions, which in oxides usually puts it 0.2 to 0.7 eV under the highest, and with nitrogen can put it further. Its conduction edge passes over up to as many empty levels that are spread over fewer than ten atoms.", "run_times": ["r²SCAN and HSE06 on the channel in our DFT code, 2 runs (3 to 12 atoms): 24 to 45 s each on 16 vCPUs (AMD EPYC, Intel Xeon).", "melt, quench and vibrations of the glass with PET-MAD, 6 runs (121 atoms): 2,472 to 2,570 s each on 4 vCPUs (AMD EPYC).", "r²SCAN relaxation of the glass in our DFT code, 6 runs (121 atoms): 271 to 536 s each on 16 vCPUs (AMD EPYC, Intel Xeon).", "levels of the glass in our DFT code, once with HSE06 and twice with dielectric-dependent PBE0, 6 runs (121 atoms): 306 to 722 s each on 16 vCPUs (AMD EPYC).", "melt and quench of the film with PET-MAD, 16 runs (155 atoms): 1,133 to 2,859 s each on 4 vCPUs (AMD EPYC, Intel Xeon).", "relaxation of the sheet on the film with PET-MAD and D3, 16 runs (191 atoms): 289 to 915 s each on 4 vCPUs (AMD EPYC, Intel Xeon).", "r²SCAN+rVV10 relaxation of the stack in our DFT code, 16 runs (191 atoms): 80 to 355 s each on 16 vCPUs (AMD EPYC, Intel Xeon)."]}